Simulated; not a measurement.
{"formula": "Mn2Rh5CuB2", "space_group": "P4/mbm", "property": "Bader charges", "method": {"name": "r²SCAN, with Bader's analysis of the density", "program": "our DFT code", "known_error": "In our tests on over 100 crystals, our DFT code's and VASP's mean charges of an element differed by 0.01 e in the median, and by about 0.3 e at most, in perchlorates, where our DFT code's match a calculation with all the electrons."}, "notes": ["A Bader charge is not an oxidation state: in a salt it's usually smaller, and in an alloy it also counts how the atoms share the space.", "Our own script averages the atoms' charges, and gives any maximum of the density on a bond between two like atoms of a non-metal or metalloid to those atoms.", "Electrons between the atoms, as in an electride, count as an atom's unless the density has a maximum there.", "The remaining notes are on the crystal's structure and ground state.", "r²SCAN can give a metal moments that are too large, or that the real one lacks, and can choose the wrong order."], "values": {"mean_charges_e": {"Mn": 0.97, "Rh": -0.43, "Cu": 0.07, "B": 0.08}, "mean_basin_volumes_Å3": {"Mn": 10.8, "Rh": 15.5, "Cu": 10.9, "B": 6.5}}, "structure": {"cell": {"a": 9.254, "c": 2.875}, "sites": [["Mn", "4g", 0.1774, 0.6774, 0], ["Rh", "2c", 0, 0.5, 0.5], ["Rh", "8j", 0.0698, 0.2151, 0.5], ["Cu", "2a", 0, 0, 0], ["B", "4g", 0.3713, 0.8713, 0]], "relaxed_in": "r²SCAN", "starting_structure": "a calculated one from the Alexandria database"}, "ground_state": {"method": "r²SCAN", "program": "our DFT code", "energy_above_hull_meV_per_atom": 0, "magnetic_order": "antiferromagnetic"}, "run_times": {"this_property": ["Our DFT code, r²SCAN single point with Bader charges (40 atoms, 180 k-points, spin-polarised): 5.2 min on 16 vCPUs (Intel Xeon)."]}}